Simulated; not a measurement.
{"title": "On bare MgO(100), one Mg atom takes 2 Cl and then 2 PEt₃", "sort": "ligand addition", "process": "A model of a step in thermal atomic layer etching. Materials and reagents are varied systematically, so this pair needn't be a known or workable etch.", "surface": "bare MgO(100). The reacting atom is one of the top Mg atoms, chosen for its low coordination. It starts with 5 O as neighbours.", "notation": "Each energy is that of its equation's right side less the left, so it's negative where energy is released. What isn't in square brackets is a gas. PEt₃ is triethylphosphine.", "series": [{"series": "On oxides, a metal atom takes 2 Cl and then 2 PEt₃", "what_changes": "the surface", "here": "bare MgO(100)"}, {"series": "On the (100) face of a rock-salt oxide, a metal atom takes 2 Cl and then 2 PEt₃", "what_changes": "the compound", "here": "MgO"}, {"series": "On bare MgO(100), one Mg atom takes 2 Cl and then 2 of a neutral base", "what_changes": "the ligand", "here": "PEt₃"}, {"series": "On bare MgO(100), one Mg atom takes 2 Cl and then one PEt₃ after another", "what_changes": "their number", "here": 2}], "method": {"slab": "The slab was cut from the bulk crystal, with 3 planes, of which the lowest is held. Its back is bare and relaxed. For this record DFT relaxed all but the 32 held atoms of the slab's 96 (Mg₄₈O₄₈), in a periodic cell of 11.87 by 11.87 Å at 90° (1.41 nm²) that is 25 Å high.", "dft": "Plane-wave PAW DFT in our DFT code, with a cutoff of 570 eV (around which the plane waves fade out), the Γ point alone, Gaussian smearing of 0.02 eV and a dipole correction. Each gas is one molecule in a box, at the same cutoff. Structures were converged on r²SCAN+rVV10's own forces, to 0.03 eV/Å unless a doubt says otherwise, by our optimiser, in which a learned potential only chooses the next point. Each energy is then a single point with a search for lower electronic states, magnetic ones included. The values in HSE06-D3(BJ), rev-vdW-DF2, RPBE and ωB97M-V are such single points on r²SCAN+rVV10's structures, and not those methods' own minima or saddles. RPBE has no dispersion term, so can put a state that dispersion binds, as it does a large adsorbed molecule, far too high.", "search": "Each changed surface was searched with the potential PET-MAD-S 1.6, learned from r²SCAN without spin, with D3(BJ) added, in 528 to 864 relaxations from random starts, short hot dynamics, ligands placed anew, hops of anions and hops of protons. Only forms in which every ligand is whole and bonded to the reacting atom, and no other metal atom has moved by over 1.6 Å, were counted. Those counts include a deeper search, from new starts and with more moves of anions, for the surface with 2 Cl and 1 PEt₃ on its Mg atom and 2 H on its O atoms, the surface with 2 Cl and 2 PEt₃ on its Mg atom and 2 H on its O atoms and the surface without its Mg atom and with 2 H in its place. Some of its starts had the Cl and OH where other ligands' searches had put them. The vacancy was also searched without the limit on moves, which gained 0.1 eV at most. More starts were then made from these states' forms and their relatives' (with other ligands, or more or fewer, on this slab or a like one), and most were first relaxed and ranked with a second learned potential. Such a start led DFT to the given form of [the surface with 2 Cl and 1 PEt₃ on its Mg atom and 2 H on its O atoms]. This record's counts and times leave out that ranking, and the starts that weren't kept. Molecules' shapes and spins were searched with the learned potential OrbMol-v2. DFT relaxed the lowest one or few of each, and its own lowest is given. A lower form may exist.", "crystal": "The bulk crystal is MgO in the space group Fm-3m, relaxed in r²SCAN+rVV10, with a 8×8×8 mesh of k-points."}, "known_errors": ["This sort of step hasn't been checked against measurements on surfaces.", "A search with twice the effort and another seed led DFT to a form of one of the changed surfaces over 0.1 eV lower in 11 of 46 repeated cases (by up to 1.33 eV). Those repeats were made without any deeper search. On halides, slabs with 1.5 to 2.1 times the atoms changed 12 cases' energies by 0.076 eV on average (2.1% of their mean size), and by at most 0.22. VASP, on the same structures and where it found the same total moments, changed 26 cases' energies by 0.035 eV on average (1.3% of their mean size), and by at most 0.18. A finer k-mesh changed 24 cases' energies by 0.007 eV on average (0.2% of their mean size), and by at most 0.08.", "With two or more ligands on the atom, one search alone can miss a far lower form. ", "Molecules and crystals passed our check of the changes between like cases, against measured or tabulated enthalpies, which include the vibrations that these energies lack. r²SCAN+rVV10's mean errors, with their shares of the enthalpies' mean size, were 0.17 eV (5%) for 19 sublimations of halides, 0.10 eV (9%) for 13 gaseous dimers and adducts, 0.31 eV (33%) for 9 gas reactions that each exchange two to four F for Cl (half of it from InF₃ alone) and 0.33 eV (35%) for 4 reactions that form gaseous acetylacetonates. In the first two groups its values mostly lie above the enthalpies. On r²SCAN+rVV10's structures the four shares were 4, 8, 50 and 52% in HSE06-D3(BJ); 11, 10, 39 and 46% in rev-vdW-DF2; 43, 42, 41 and 53% in RPBE; 4, 5, 35 and 24% in ωB97M-V.", "Energies are electronic ones, extrapolated to no smearing, with no zero-point, thermal or entropy terms and no spin–orbit coupling. They hold for this slab and coverage, and the slab's size wasn't varied for this case.", "These are differences between minima. No barrier was calculated, nor any decomposition of the ligands, and each gas is the one written molecule, though some would condense or form larger ones."], "doubts": ["Some of these results are doubtful; see the notes after them."], "values": [{"quantity": "energy to take up the last ligand", "definition": "[the surface with 2 Cl and 1 PEt₃ on its Mg atom and 2 H on its O atoms] + PEt₃ → [the surface with 2 Cl and 2 PEt₃ on its Mg atom and 2 H on its O atoms]", "eV": {"r²SCAN+rVV10": -0.56, "HSE06-D3(BJ)": -0.63, "rev-vdW-DF2": -0.48, "RPBE": 0.52, "ωB97M-V": -0.65}, "agreement": "The 4 methods with dispersion agree on the sign, and span 0.17 eV, or 30% of r²SCAN+rVV10's value. RPBE, without dispersion, has the opposite sign to r²SCAN+rVV10."}, {"quantity": "energy for the atom to leave with its ligands", "definition": "[the surface with 2 Cl and 2 PEt₃ on its Mg atom and 2 H on its O atoms] → [the surface without its Mg atom and with 2 H in its place] + MgCl₂(PEt₃)₂", "eV": {"r²SCAN+rVV10": 2.72, "HSE06-D3(BJ)": 3.4, "rev-vdW-DF2": 2.29, "RPBE": -0.11, "ωB97M-V": 2.89}, "agreement": "The 4 methods with dispersion agree on the sign, and span 1.11 eV, or 41% of r²SCAN+rVV10's value. RPBE, without dispersion, has the opposite sign to r²SCAN+rVV10."}, {"quantity": "energy of the whole removal from this site", "definition": "[the starting surface] + 2 HCl + 2 PEt₃ → [the surface without its Mg atom and with 2 H in its place] + MgCl₂(PEt₃)₂", "eV": {"r²SCAN+rVV10": -1.33, "HSE06-D3(BJ)": -1.22, "rev-vdW-DF2": -1.1, "RPBE": -0.66, "ωB97M-V": -1.19}, "agreement": "The 4 methods with dispersion agree on the sign, and span 0.23 eV, or 17% of r²SCAN+rVV10's value. RPBE, without dispersion, has the same sign as r²SCAN+rVV10."}, {"quantity": "energy of the whole removal from the bulk crystal", "definition": "[one Mg atom's share of the bulk crystal] + 2 HCl + 2 PEt₃ → MgCl₂(PEt₃)₂ + H₂O", "eV": {"r²SCAN+rVV10": -0.88, "HSE06-D3(BJ)": -0.86, "rev-vdW-DF2": -0.84, "RPBE": -0.88, "ωB97M-V": -0.8}, "agreement": "The 4 methods with dispersion agree on the sign, and span 0.08 eV, or 9% of r²SCAN+rVV10's value. RPBE, without dispersion, has the same sign as r²SCAN+rVV10."}], "notes": ["In the search for the surface with 2 Cl and 1 PEt₃ on its Mg atom and 2 H on its O atoms, the learned potential met a form 0.40 eV below the given one, in which a ligand was no longer bonded to the reacting atom, and which DFT didn't calculate. That form was passed over, so the state may be metastable.", "In the search for the surface with 2 Cl and 2 PEt₃ on its Mg atom and 2 H on its O atoms, the learned potential met a form 0.76 eV below its own lowest, in which a ligand was no longer bonded to the reacting atom, and which DFT didn't calculate. That form was passed over, so the state may be metastable.", "With 2 Cl and 2 PEt₃, the Mg atom has moved 3.1 Å from its site, and is already partly removed."], "states": {"about": "All of these are r²SCAN+rVV10's, unless a key names another method. An atom's number is its place in the cell, and a bonded neighbour is any atom within about 1.3 times the sum of the covalent radii. A slab's gap and edges are those of the whole thin slab at its k-points, surface states and underside included, so they aren't the material's own. Where a molecule has no bound empty level, its LUMO is a state of its box. The dipole is the whole cell's, and is positive where its positive end is on top. Numbers differ from state to state. Positions are those of the reacting atom, its ligands and their bonded neighbours, or of the atoms around a vacancy, with the vacuum along +z.", "each": [{"state": "the starting surface", "formula": "Mg₄₈O₄₈", "bonded_neighbours_Å": {"Mg74": "O58 2.08, O90 2.10, O89 2.10, O85 2.10, O86 2.10"}, "bonds_that_tie_it_to_the_surface_Å": {"Mg74": [2.08, 2.1, 2.1, 2.1, 2.1]}, "bader_charges_e": {"Mg74": 1.74}, "gap_eV": {"r²SCAN+rVV10": 4.09, "HSE06-D3(BJ)": 4.89}, "band_edges_from_the_vacuum_eV": {"r²SCAN+rVV10": {"highest_filled": -5.45, "lowest_empty": -1.36}, "HSE06-D3(BJ)": {"highest_filled": -6.1, "lowest_empty": -1.22}}, "dipole_e_Å": 0.0, "positions_Å": "O58 5.91 2.96 8.12; Mg74 5.91 2.96 10.20; O85 4.43 1.48 10.24; O86 4.43 4.44 10.24; O89 7.40 1.48 10.24; O90 7.40 4.44 10.24"}, {"state": "the surface with 2 Cl and 1 PEt₃ on its Mg atom and 2 H on its O atoms", "formula": "Mg₄₈PC₆H₁₇O₄₈Cl₂", "other_starts_relaxed_by_dft_lie_higher_by_eV": [0.13, 0.27, 0.32, 0.47], "bonded_neighbours_Å": {"Mg74": "O85 2.01, O86 2.01, Cl99 2.51, Cl100 2.52", "H97": "O90 0.98", "H98": "O89 0.98"}, "bonds_that_tie_it_to_the_surface_Å": {"Mg74": [2.01, 2.01]}, "ligands'_bonds_to_metal_atoms_Å": ["Cl: Cl99–Mg74 2.51, Cl99–Mg75 2.77", "Cl: Cl100–Mg73 2.76, Cl100–Mg74 2.52", "PEt₃: P101–Mg70 2.98, P101–Mg74 3.16"], "rise_from_its_starting_place_Å": 1.11, "bader_charges_e": {"Mg74": 1.74, "Cl99": -0.83, "Cl100": -0.83, "P101": 1.44, "sum over the ligands": -1.71}, "gap_eV": {"r²SCAN+rVV10": 4.16, "HSE06-D3(BJ)": 4.89}, "dipole_e_Å": -0.21}, {"state": "the surface with 2 Cl and 2 PEt₃ on its Mg atom and 2 H on its O atoms", "formula": "Mg₄₈P₂C₁₂H₃₂O₄₈Cl₂", "other_starts_relaxed_by_dft_lie_higher_by_eV": [0.02, 0.08, 0.18, 0.36], "bonded_neighbours_Å": {"Mg74": "O86 1.99, Cl100 2.40, Cl99 2.42, P101 2.77, P123 2.84", "H97": "O85 0.97", "H98": "O90 0.97"}, "bonds_that_tie_it_to_the_surface_Å": {"Mg74": [1.99]}, "ligands'_bonds_to_metal_atoms_Å": ["Cl: Cl99–Mg74 2.42, Cl99–Mg75 2.58", "Cl: Cl100–Mg70 2.57, Cl100–Mg74 2.40", "PEt₃: P101–Mg74 2.77", "PEt₃: P123–Mg74 2.84"], "rise_from_its_starting_place_Å": 2.37, "bader_charges_e": {"Mg74": 1.71, "Cl99": -0.88, "Cl100": -0.88, "P101": 1.47, "P123": 1.43, "sum over the ligands": -1.85}, "gap_eV": {"r²SCAN+rVV10": 4.08, "HSE06-D3(BJ)": 4.91}, "band_edges_from_the_vacuum_eV": {"r²SCAN+rVV10": {"highest_filled": -4.89, "lowest_empty": -0.82}, "HSE06-D3(BJ)": {"highest_filled": -5.62, "lowest_empty": -0.7}}, "dipole_e_Å": 0.38, "positions_Å": "Mg70 2.84 2.99 10.34; Mg74 4.48 4.42 12.58; Mg75 5.87 6.05 10.33; O85 4.42 1.42 10.22; O86 4.32 4.57 10.60; O90 7.43 4.47 10.24; H97 5.04 2.07 10.57; H98 6.77 3.82 10.52; Cl99 6.08 6.20 12.90; Cl100 2.95 2.60 12.88; P101 6.45 3.00 13.90; C102 6.05 1.32 14.53; C103 5.88 0.29 13.42; C104 8.08 2.77 13.08; C105 9.21 2.15 13.89; C106 6.94 3.91 15.43; C107 5.76 4.41 16.24; H108 5.11 1.42 15.09; H109 6.82 1.00 15.24; H110 5.62 -0.69 13.82; H111 5.07 0.60 12.75; H112 6.80 0.18 12.83; H113 7.86 2.16 12.19; H114 8.36 3.78 12.73; H115 9.49 2.76 14.75; H116 10.10 2.02 13.27; H117 8.93 1.16 14.27; H118 7.58 3.25 16.03; H119 7.55 4.75 15.09; H120 5.15 5.10 15.63; H121 5.11 3.60 16.58; H122 6.09 4.96 17.12; P123 2.64 5.97 14.09; C124 0.94 6.31 13.46; C125 0.03 5.08 13.41; C126 2.29 5.39 15.82; C127 2.11 3.88 16.00; C128 3.20 7.69 14.49; C129 3.27 8.61 13.28; H130 0.50 7.09 14.09; H131 1.06 6.75 12.46; H132 -0.26 4.76 14.42; H133 -0.89 5.30 12.87; H134 0.53 4.24 12.92; H135 3.13 5.74 16.43; H136 1.40 5.94 16.16; H137 1.27 3.49 15.42; H138 2.99 3.34 15.69; H139 1.92 3.66 17.06; H140 2.53 8.10 15.26; H141 4.20 7.59 14.93; H142 2.27 8.77 12.84; H143 3.93 8.18 12.51; H144 3.66 9.59 13.55"}, {"state": "PEt₃", "formula": "PC₆H₁₅", "other_starts_relaxed_by_dft_lie_higher_by_eV": [0.1], "bader_charges_e": {"P1": 1.51}}, {"state": "the surface without its Mg atom and with 2 H in its place", "formula": "Mg₄₇H₂O₄₈", "other_starts_relaxed_by_dft_lie_higher_by_eV": [0.28], "bonded_neighbours_Å": {"H96": "O84 0.97", "H97": "O89 0.97", "O89": "H97 0.97, Mg78 2.12, Mg42 2.19, Mg74 2.20, Mg77 2.20", "O84": "H96 0.97, Mg69 2.12, Mg37 2.19, Mg70 2.20, Mg73 2.20", "O58": "Mg10 2.01, Mg42 2.04, Mg37 2.04, Mg38 2.06, Mg41 2.06", "O88": "Mg76 2.01, Mg73 2.05, Mg77 2.05, Mg41 2.10", "O85": "Mg71 2.01, Mg70 2.05, Mg74 2.05, Mg38 2.10"}, "gap_eV": {"r²SCAN+rVV10": 3.96, "HSE06-D3(BJ)": 4.78}, "dipole_e_Å": 0.04, "positions_Å": "O58 5.91 2.96 8.05; O84 4.41 1.46 10.28; O85 4.33 4.55 10.27; O88 7.50 1.37 10.27; O89 7.42 4.46 10.28; H96 5.07 2.12 10.54; H97 6.75 3.80 10.54"}, {"state": "MgCl₂(PEt₃)₂", "formula": "MgP₂C₁₂H₃₀Cl₂", "other_starts_relaxed_by_dft_lie_higher_by_eV": [0.06], "bonded_neighbours_Å": {"Mg1": "Cl3 2.27, Cl2 2.27, P26 2.60, P4 2.61"}, "bader_charges_e": {"Mg1": 1.68, "Cl2": -0.87, "Cl3": -0.87, "P4": 1.47, "P26": 1.47}, "homo_lumo_gap_eV": {"r²SCAN+rVV10": 5.23, "HSE06-D3(BJ)": 5.72}, "positions_Å": "Mg1 12.15 9.53 7.93; Cl2 12.47 11.69 7.31; Cl3 11.90 7.53 6.89; P4 14.26 9.17 9.41; C5 14.24 8.05 10.87; C6 15.54 7.92 11.65; C7 15.60 8.49 8.35; C8 15.67 9.18 6.99; C9 14.95 10.75 10.03; C10 14.02 11.42 11.03; H11 13.43 8.39 11.52; H12 13.92 7.08 10.48; H13 15.85 8.88 12.07; H14 15.42 7.22 12.48; H15 16.35 7.55 11.03; H16 16.56 8.56 8.88; H17 15.38 7.43 8.22; H18 16.50 8.78 6.40; H19 15.81 10.26 7.09; H20 14.75 9.02 6.43; H21 15.95 10.58 10.46; H22 15.07 11.39 9.15; H23 13.88 10.81 11.93; H24 14.42 12.39 11.35; H25 13.04 11.60 10.59; P26 9.93 9.59 9.29; C27 8.59 10.17 8.19; C28 7.19 10.24 8.79; C29 9.37 7.94 9.87; C30 10.44 7.23 10.69; C31 9.81 10.66 10.78; C32 9.97 12.14 10.44; H33 8.91 11.14 7.81; H34 8.61 9.49 7.33; H35 7.16 10.91 9.65; H36 6.48 10.61 8.06; H37 6.84 9.26 9.12; H38 8.44 8.04 10.43; H39 9.15 7.36 8.97; H40 10.09 6.25 11.02; H41 10.71 7.80 11.58; H42 11.34 7.07 10.09; H43 8.86 10.47 11.29; H44 10.60 10.34 11.46; H45 9.11 12.51 9.88; H46 10.06 12.73 11.35; H47 10.85 12.31 9.82"}, {"state": "HCl", "formula": "HCl", "bonded_neighbours_Å": {"H1": "Cl2 1.28"}, "bader_charges_e": {"H1": 0.29, "Cl2": -0.29}}, {"state": "H₂O", "formula": "H₂O", "bonded_neighbours_Å": {"H1": "O2 0.96"}, "bader_charges_e": {"H1": 0.57, "O2": -1.14}}]}, "notes_on_the_results": {"doubts": ["In the surface with 2 Cl and 2 PEt₃ on its Mg atom and 2 H on its O atoms the ligands come within 2.5 Å of their periodic images, so its energy is that of a crowded layer."]}, "run_times": ["r²SCAN+rVV10 relaxation in our DFT code, with the learned potential PET-MAD choosing the steps, 15 runs (96 to 144 atoms): 30 to 307 s each on 16 vCPUs (AMD EPYC, AMD EPYC 9755, Intel Xeon, Intel Xeon 6975P-C).", "r²SCAN+rVV10 single point in our DFT code, with a search for lower electronic states, 15 runs (96 to 144 atoms): 42 to 229 s each on 16 vCPUs (AMD EPYC, AMD EPYC 9755, Intel Xeon, Intel Xeon 6975P-C).", "search for low forms with the learned potential PET-MAD and D3(BJ), 22 runs (97 to 144 atoms): 858 to 4,178 s each on 16 vCPUs (AMD EPYC, Intel Xeon).", "search for low forms with the learned potential PET-MAD and D3(BJ) (96 atoms): 1,757 s on 32 vCPUs (AMD EPYC).", "rev-vdW-DF2 single point in our DFT code, with a search for lower electronic states, 5 runs (96 to 144 atoms): 24 to 96 s each on 16 vCPUs (AMD EPYC, AMD EPYC 9755, Intel Xeon 6975P-C).", "RPBE single point in our DFT code, with a search for lower electronic states, 5 runs (96 to 144 atoms): 19 to 70 s each on 16 vCPUs (AMD EPYC, AMD EPYC 9755, Intel Xeon 6975P-C).", "HSE06-D3(BJ) single point in our DFT code, with a search for lower electronic states, 3 runs (96 to 144 atoms): 13 to 18 s each on one H100.", "ωB97M-V single point in our DFT code, with a search for lower electronic states, 3 runs (96 to 97 atoms): 21 to 29 s each on one H200.", "ωB97M-V single point in our DFT code, with a search for lower electronic states, 2 runs (122 to 144 atoms): 29 to 35 s each on one H100.", "search for a molecule's low forms with the learned potential OrbMol-v2, 4 runs (2 to 47 atoms): 8 to 285 s each on 8 vCPUs (AMD EPYC, Intel Xeon).", "r²SCAN+rVV10 relaxation of a molecule in our DFT code, with the learned potential OrbMol-v2 choosing the steps, 6 runs (2 to 47 atoms): 13 to 124 s each on 16 vCPUs (AMD EPYC, Intel Xeon).", "r²SCAN+rVV10 single point of a molecule in our DFT code, with a search for lower electronic states, 4 runs (2 to 22 atoms): 32 to 63 s each on 8 vCPUs (AMD EPYC).", "rev-vdW-DF2 single point of a molecule in our DFT code, with a search for lower electronic states, 3 runs (2 to 22 atoms): 18 to 40 s each on 8 vCPUs (AMD EPYC).", "RPBE single point of a molecule in our DFT code, with a search for lower electronic states, 3 runs (2 to 22 atoms): 9 to 18 s each on 8 vCPUs (AMD EPYC).", "HSE06-D3(BJ) single point of a molecule in our DFT code, with a search for lower electronic states (22 atoms): 15 s on one H200.", "ωB97M-V single point of a molecule in our DFT code, with a search for lower electronic states (22 atoms): 21 s on one H200.", "HSE06-D3(BJ) single point in our DFT code, with a search for lower electronic states, 2 runs (97 atoms): 15 to 19 s each on one H200.", "r²SCAN+rVV10 single point of a molecule in our DFT code, with a search for lower electronic states, 2 runs (47 atoms): 112 to 164 s each on 16 vCPUs (Intel Xeon).", "rev-vdW-DF2 single point of a molecule in our DFT code, with a search for lower electronic states (47 atoms): 60 s on 16 vCPUs (Intel Xeon).", "RPBE single point of a molecule in our DFT code, with a search for lower electronic states (47 atoms): 81 s on 16 vCPUs (Intel Xeon).", "HSE06-D3(BJ) single point of a molecule in our DFT code, with a search for lower electronic states (47 atoms): 266 s on 16 vCPUs (Intel Xeon 6975P-C).", "a run of our DFT code that needed more memory (47 atoms): 165 s on 16 vCPUs (AMD EPYC).", "ωB97M-V single point of a molecule in our DFT code, with a search for lower electronic states (47 atoms): 37 s on one H100.", "HSE06-D3(BJ) single point of a molecule in our DFT code, with a search for lower electronic states, 2 runs (2 to 3 atoms): 17 to 20 s each on 8 vCPUs (AMD EPYC).", "ωB97M-V single point of a molecule in our DFT code, with a search for lower electronic states, 2 runs (2 to 3 atoms): 60 to 66 s each on 8 vCPUs (AMD EPYC).", "r²SCAN+rVV10 single point of the bulk crystal in our DFT code, with a search for lower electronic states (2 atoms): 5 s on 16 vCPUs (AMD EPYC).", "rev-vdW-DF2 single point of the bulk crystal in our DFT code, with a search for lower electronic states (2 atoms): 4 s on 16 vCPUs (AMD EPYC).", "RPBE single point of the bulk crystal in our DFT code, with a search for lower electronic states (2 atoms): 4 s on 16 vCPUs (AMD EPYC).", "HSE06-D3(BJ) single point of the bulk crystal in our DFT code, with a search for lower electronic states (2 atoms): 14 s on one H200.", "ωB97M-V single point of the bulk crystal in our DFT code, with a search for lower electronic states (2 atoms): 16 s on one H100."]}